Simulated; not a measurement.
{"formula": "Ba8CuN2", "space_group": "C2/m", "property": "plasma frequency and Fermi velocity", "method": {"name": "r²SCAN+rVV10", "program": "The DFT code and BoltzTraP2 26.3.1", "known_error": "In our tests on 28 metals, its plasma frequencies missed the measured ones by 13% in the median and were mostly too high, most of all in the magnets Fe and FeSn, at 1.7 and 2.6 times the measured."}, "notes": ["BoltzTraP2 interpolated the bands from 2038 irreducible k-points. The sums over the Fermi surface are at 300 K, without spin–orbit coupling. The plasma frequency is Drude's, unscreened. All electrons are taken to have one mean free path λ, which isn't calculated. Correlations that make electrons heavier are left out.", "These are the figures of the magnetic order that is given, and can change much with that order.", "The remaining notes are on the crystal's structure and ground state.", "r²SCAN+rVV10 can give a metal moments that are too large, or that the real one lacks, and can choose the wrong order."], "caution": "The crystal's structure or ground state is in some doubt; see the notes after the results.", "structure": {"cell": {"a": 14.382, "b": 10.768, "c": 7.206, "beta": 90.02}, "sites": [["Ba", "4i", 0.1784, 0, 0.2972], ["Ba", "4i", 0.3607, 0, 0.7404], ["Ba", "8j", 0.1153, 0.1909, 0.7545], ["Cu", "2a", 0, 0, 0], ["N", "4i", 0.1964, 0, 0.6413]], "relaxed_in": "r²SCAN+rVV10", "starting_structure": "a calculated one from the Alexandria database"}, "values": {"plasma_frequency_eV": 1.31, "rms_fermi_velocity_1e5_m_per_s": 2.37, "resistivity_times_mean_free_path_1e-16_ohm_m2": 74.2, "lowest_plasma_frequency_eV": 1.15, "highest_plasma_frequency_eV": 1.59, "resistivity_times_mean_free_path_along_best_axis_1e-16_ohm_m2": 55.5, "resistivity_times_mean_free_path_along_worst_axis_1e-16_ohm_m2": 94.8, "spin_polarisation_of_current_percent": 28}, "ground_state": {"method": "r²SCAN+rVV10", "program": "dft", "energy_above_hull_meV_per_atom": 65, "magnetic_order": "ferromagnetic", "kind_of_order_is_decided_in_this_method": false}, "notes_on_the_results": {"notes": ["The plasma frequency is 1.59 eV at 6° from [10−1] and 1.15 across that direction, with a root mean square of 1.31.", "The resistivity times λ is 55.5 × 10⁻¹⁶ Ω m² at 5° from [10−1], 84.3 along b and 94.8 at 31° from the normal to the ab plane, with a harmonic mean of 74.2.", "The mean plasma frequency is 1.05 eV for the majority spin and 0.79 eV for the minority spin, which add in squares. In these sums the two spins have 0.36 and 0.24 states per eV and atom, with root-mean-square velocities of 2.45 and 2.24 × 10⁵ m/s. With one relaxation time, the current's spin polarisation is 28%, in favour of the majority spin.", "The remaining notes are on the crystal's structure and ground state.", "The magnetic order is undecided, since no order with opposed spins was tried."]}, "run_times": {"this_property": ["r²SCAN+rVV10 single point with band energies, 11 runs (11 atoms, 180 k-points, spin-polarised): from 76 s (bands at 44 k-points) to 3.3 min (bands at 788 k-points) on 16 vCPUs, summing to 25 min.", "BoltzTraP2, band interpolation and Boltzmann transport, 5 runs (11 atoms): from 2 s (11 bands, 44 irreducible k-points) to 16 s (12 bands, 2,038 irreducible k-points) on 4 vCPUs (AMD EPYC), summing to 28 s.", "Together these used 6.7 vCPU-hours."]}}